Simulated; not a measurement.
{"title": "Co-reactant's ligand exchange, on α-cristobalite SiO₂(101) with 4.9 single silanols per nm²: first TaCl₅ binds at O–H and loses Cl as HCl; then H₂O replaces the grafted group's Cl with OH, releasing HCl; and in this step H₂O replaces the grafted group's Cl with OH, releasing HCl", "sort": "co-reactant's ligand exchange", "process": "Steps of this sort occur in a co-reactant's half-cycle of atomic layer deposition. These molecules and this surface are one of many combinations that were calculated for comparison, and need not be a working process.", "equation": "O–TaCl₃(OH)* + H₂O → O–TaCl₂(OH)₂* + HCl", "notation": "A star marks what is bound to the surface. The atoms before a grafted atom count the surface's hydrogens that its ligands have taken, and it may be bonded to more.", "surface": "α-cristobalite SiO₂(101) with 4.9 single silanols per nm², carrying the product of O–H* + TaCl₅ → O–TaCl₄* + HCl, and then of O–TaCl₄* + H₂O → O–TaCl₃(OH)* + HCl. Its Ta atom is bonded to one O and one OH of the face's own", "molecules": ["TaCl₅, tantalum pentachloride", "H₂O, water", "HCl, hydrogen chloride"], "series": [{"series": "on α-cristobalite SiO₂(101) with 4.9 single silanols per nm²: first MCl₅ binds at O–H and loses Cl as HCl; then H₂O replaces the grafted group's Cl with OH, releasing HCl; and in this step H₂O replaces the grafted group's Cl with OH, releasing HCl", "what_changes": "the central atom M", "here": "Ta"}, {"series": "on α-cristobalite SiO₂(101) with 4.9 single silanols per nm²: first TaL₅ binds at O–H and loses L as HL; then H₂O replaces the grafted group's L with OH, releasing HL; and in this step H₂O replaces the grafted group's L with OH, releasing HL", "what_changes": "the ligand L", "here": "Cl"}, {"series": "on α-cristobalite SiO₂(101) with 4.9 single silanols per nm²: H₂O replaces one Cl of grafted TaCl₅ after another", "what_changes": "the number of ligands already replaced", "here": 1}], "method": {"slab": "The slab was cut from the bulk crystal, with two sheets of tetrahedra. Its lowest layers are held at the bulk's places, and their cut bonds are capped with H. Its top was annealed with the learned potential PET-MAD-S 1.6, and r²SCAN+rVV10 then chose among several forms. The cell has r²SCAN+rVV10's own lattice constants. For this record DFT relaxed all but the 40 held atoms of the slab's 117 (TaSi₃₂H₁₆O₆₅Cl₃), in a periodic cell of 12.86 by 12.86 Å at 99° (1.63 nm²) that is 25 Å high. Any DFT that went into making the slab beforehand, as for its lattice constants, was done in our DFT code, another plane-wave PAW code.", "dft": "Plane-wave PAW DFT in VASP 6.6.1, with a cutoff of 500 eV, the Γ point alone, Gaussian smearing of 0.01 eV and a dipole correction. Each gas is one molecule in a box, at the same cutoff. The PAW datasets are VASP's Cl_h, H_GW, O_GW_new, Si and Ta_sv_GW, whose projectors are applied in real space on slabs. Structures were converged on r²SCAN+rVV10's own forces, to 0.03 eV/Å unless a doubt says otherwise, by our optimiser, in which a learned potential only chooses the next point. Each energy is then a single point from a fresh start, with its total moment held at a whole number. Where a closed shell on a slab had orbitals that polarise easily, or a narrow gap, a start with opposed moments was tried too, and a triplet if that won, if the gap was narrow or, in r²SCAN+rVV10, if one atom had filled and empty levels close together. A molecule with a small gap was tried at other total moments. Other methods began from r²SCAN+rVV10's moments, and on a slab kept an open shell's total. The lowest state is given, and that search can miss a lower one. The values in HSE06-D3(BJ), rev-vdW-DF2 and RPBE are such single points on r²SCAN+rVV10's structures, and not those methods' own minima or saddles. RPBE has no dispersion term, so can put a state that dispersion binds, as it does a large adsorbed molecule, far too high. Short launches in RPBE start each run, seed its spins, and print the charges of r²SCAN+rVV10's orbitals, which they then hold still. Their energies and forces, of which VASP can warn, aren't used.", "search": "Paths were searched with the potential PET-MAD (PET-MAD-S 1.6, learned from r²SCAN without spin), with D3(BJ) added. From 7 choices of reacting atoms it relaxed 224 poses with the bonds half made, tried to climb from 42 of them to saddles, and drove the bonds from 20 other starts, and found 12 paths, repeats included. The choices were of these sorts: at the grafted Ta, with the molecule's hydrogen going straight to the Cl; at the grafted Ta, with the molecule's proton passed on by an OH bonded to one Si; at the grafted Ta, with the molecule's proton passed on by an OH bonded to one Si and one Ta. A second learned potential made 181 further searches for saddles and relaxed 200 poses of the adsorbed gas. The path that is given began as the second potential's proposal. 8 of the lowest paths were then tried in DFT. The record gives one that runs downhill from the gas if there is one, and otherwise the lowest, preferring those without side reactions. A lower path, or another reaction altogether, may exist. Any barrier between the gas and the path's start wasn't searched for in DFT.", "clusters": "A value “on a cluster” is the slab's in HSE06-D3(BJ), plus the named method's less HSE06-D3(BJ)'s on H8Cl3O4SiTa, which is cut from each structure around the reacting atoms, with H on its 4 cut bonds. A gas is its own cluster. Those runs are PySCF's, all-electron and scalar-relativistic (X2C), with density fitting and no counterpoise correction. The functionals are in x2c-TZVPPall with added diffuse functions, and the VV10 and rVV10 terms are evaluated on densities that were converged without them. Whatever the cluster leaves out, such as most of a molecule's binding by dispersion, stays the hybrid's. As a test of the cut, the change from r²SCAN+rVV10 to HSE06-D3(BJ) in the reaction energy differs by 0.03 eV between cluster and slab, or 24% of that value. In six other cases, ωB97M-V's values on a cluster lay a mean 0.07 eV (6%) from its values on the whole slab in our DFT code, mostly binding more, and 0.19 eV (25%) for one adsorption.", "zero_point_terms": "They are harmonic, from the vibrations of 13 atoms at and around the reacting bonds, with all the others held. Each is for r²SCAN+rVV10's own states, and needn't suit a method whose value is between others. DFT's are from central differences of 0.03 Å, which soften the turning of an X–H, so that a free H₂'s or HF's reads up to about 200i cm⁻¹. "}, "known_errors": ["This sort of step missed our check against measurements. Against 4 measured apparent activation energies, of silanes with silica's OH and of water with Al–CH₃, with zero-point terms added, r²SCAN+rVV10 was off by 0.27 eV on average (31% of their mean size), and too low in 2. On the same structures the error was 0.26 eV (30%) in HSE06-D3(BJ), 0.28 eV (33%) in rev-vdW-DF2, 0.48 eV (56%) in RPBE. Of 5 differences over 0.3 eV between those cases, r²SCAN+rVV10 had the right sign in 3, and was off by 0.45 eV (55%) on average. One reference was measured in supercritical CO₂, and one is our slope through two measured rates. No barrier of a metal precursor, or on a nitride, was checked. As a rough test of energies, one molecule's ligand exchanges in r²SCAN+rVV10 released this share of a whole cycle's measured heat, which includes the film's condensation: 72% for Al₂O₃. These checks, and any counts of repeated searches, are from calculations in our DFT code, another code. On our DFT code's structures for 81 cases, VASP's barriers and energies differed from that code's by a mean 0.016 eV in r²SCAN+rVV10 (1.4% of their mean size), by 0.009 eV or less in HSE06-D3(BJ) and RPBE (under 1%), and by 0.031 eV in rev-vdW-DF2 (3%). In the 38 quickest of 64 cases that were repeated whole, r²SCAN+rVV10's values differed by a median 0.013 eV (1%). But three of those searches ended with another path or site, and had values up to fourfold, or 1.5 eV, apart.", "In 97 random steps of this kind, searched with one potential, a second search with twice the tries found a path more than 0.1 eV lower, or one with no barrier, in 16, where barriers averaged 0.9 eV. Three slower ones hadn't ended, and neither search can find a mechanism that wasn't among its routes.", "In our DFT code, a finer k-mesh moved barriers and reaction energies by under 0.01 eV on average (under 1%), and by 0.17 eV at most.", "Energies are electronic ones, extrapolated to no smearing, with no zero-point, thermal or entropy terms and no spin–orbit coupling. They hold for this slab and coverage, and the slab's size wasn't varied for this case."], "reacting_bonds": {"site_and_mechanism": "at the grafted Ta, with the molecule's proton passed on by an OH bonded to one Si and one Ta", "bonds_to_form": ["Ta111–O118", "H119–O104", "H116–Cl112"], "bonds_to_break": ["O118–H119", "O104–H116"], "bonds_free_to_break_or_stay": ["Ta111–Cl112"]}, "outcome": "No saddle was found. The path rose to a shallow minimum 0.55 eV above its start. So as far as it was followed, the step needs only the rise to the products apart. The rest of the way to the gas wasn't calculated.", "values": [{"quantity": "rise with no saddle", "definition": "The energy of the products apart less that of the adsorbed complex. r²SCAN+rVV10 found no saddle on the way. The other methods didn't test for one.", "eV": {"r²SCAN+rVV10": 1.21, "HSE06-D3(BJ)": 1.1, "rev-vdW-DF2": 1.08, "RPBE": 0.5, "ωB97M-V on a cluster": 1.1}, "agreement": "The slab's 3 methods with dispersion span 0.13 eV, or 11% of r²SCAN+rVV10's value.", "zero_point_term_to_add_eV": {"r²SCAN+rVV10": -0.19}}, {"quantity": "largest rise", "definition": "Each method's own largest rise from one state to a later one, between the reactants and the products, among the states that it calculated. In r²SCAN+rVV10 it's from the adsorbed complex to the products apart.", "eV": {"r²SCAN+rVV10": 1.21, "HSE06-D3(BJ)": 1.1, "rev-vdW-DF2": 1.08, "RPBE": 0.64, "ωB97M-V on a cluster": 1.1}, "agreement": "The slab's 3 methods with dispersion span 0.13 eV, or 11% of r²SCAN+rVV10's value.", "zero_point_term_to_add_eV": {"r²SCAN+rVV10": -0.19}}, {"quantity": "adsorption energy", "definition": "The energy of the adsorbed complex less that of the reactants apart. It's negative where the gas binds. The value includes a change of the surface's own, in which O104–Ta111 parted. Only places near the reacting sites were searched.", "eV": {"r²SCAN+rVV10": -1.08, "HSE06-D3(BJ)": -1.03, "rev-vdW-DF2": -0.97, "RPBE": -0.64, "ωB97M-V on a cluster": -1.02}, "agreement": "The slab's 3 methods with dispersion agree on the sign, and span 0.11 eV, or 10% of r²SCAN+rVV10's value. RPBE, without dispersion, has the same sign as r²SCAN+rVV10.", "zero_point_term_to_add_eV": {"r²SCAN+rVV10": 0.14}}, {"quantity": "reaction energy", "definition": "The energy of the products apart less that of the reactants apart. It's negative where the step releases energy. The surface after was relaxed from this path's end, and may not be in its lowest form.", "eV": {"r²SCAN+rVV10": 0.13, "HSE06-D3(BJ)": 0.07, "rev-vdW-DF2": 0.11, "RPBE": -0.14, "ωB97M-V on a cluster": 0.09}, "agreement": "The slab's 3 methods with dispersion agree on the sign, and span 0.06 eV, or 46% of r²SCAN+rVV10's value. RPBE, without dispersion, has the opposite sign to r²SCAN+rVV10.", "zero_point_term_to_add_eV": {"r²SCAN+rVV10": -0.05}}, {"quantity": "reaction energy to the lowest product found", "definition": "The same equation's energy, to the lowest product of a separate search over sites and conformers, which a learned potential proposed and DFT relaxed. No path to that product was calculated. This case's series take this value. Its route or site, before it relaxed: at the grafted Ta, with the molecule's proton passed on by an OH bonded to one Si. In it O97 is bonded to H119 and Si73; Ta111 is bonded to O118, O98, O115, Cl113, Cl114 and O104; O118 is bonded to H120 and Ta111; H119 is bonded to O97.", "eV": {"r²SCAN+rVV10": -0.17, "HSE06-D3(BJ)": -0.1, "rev-vdW-DF2": -0.16, "RPBE": -0.15}, "agreement": "The slab's 3 methods with dispersion agree on the sign, and span 0.07 eV, or 41% of r²SCAN+rVV10's value. RPBE, without dispersion, has the same sign as r²SCAN+rVV10."}, {"quantity": "reaction energy before anything leaves", "definition": "The energy of the path's end less that of the reactants apart.", "eV": {"r²SCAN+rVV10": -0.41, "HSE06-D3(BJ)": -0.38, "rev-vdW-DF2": -0.36, "RPBE": 0.0, "ωB97M-V on a cluster": -0.32}, "agreement": "The slab's 3 methods with dispersion agree on the sign, and span 0.05 eV, or 12% of r²SCAN+rVV10's value.", "zero_point_term_to_add_eV": {"r²SCAN+rVV10": 0.0}}, {"quantity": "desorption energy of what leaves", "definition": "The energy of the products apart less that of the path's end. It includes the surface's relaxation afterwards, and no barrier to it was searched for.", "eV": {"r²SCAN+rVV10": 0.54, "HSE06-D3(BJ)": 0.45, "rev-vdW-DF2": 0.47, "RPBE": -0.14, "ωB97M-V on a cluster": 0.41}, "agreement": "The slab's 3 methods with dispersion agree on the sign, and span 0.09 eV, or 17% of r²SCAN+rVV10's value. RPBE, without dispersion, has the opposite sign to r²SCAN+rVV10.", "zero_point_term_to_add_eV": {"r²SCAN+rVV10": -0.05}}], "notes": ["HSE06-D3(BJ)'s exact exchange is on VASP's coarser grid (PRECFOCK = Fast). "], "states": {"about": "All of these are r²SCAN+rVV10's, unless a key names another method. An atom's number is its place in the cell, and a bonded neighbour is any atom within about 1.3 times the sum of the covalent radii, which at a saddle can be a mere contact. Energies count from the surface before the step, with any arriving gas far away. Stiff vibrations are the harmonic ones above 1300 cm⁻¹, of the atoms around the reacting bonds alone. A slab's gap and edges are those of the whole thin slab at its k-points, surface states and underside included, so they aren't the material's own. Where a molecule has no bound empty level, its LUMO is a state of its box. The dipole is the whole cell's, and is positive where its positive end is on top. Bader's charges are from VASP's smooth valence density, in basins that critic2 found, and in tests lay up to 0.23 e from those of our DFT code (about 6% of Si's, and 10% of H's). ", "in_order": [{"state": "the surface before the step", "is": "a minimum", "lengths_Å": {"H116–Cl112": 3.31, "O104–H116": 0.97, "Ta111–Cl112": 2.38}, "stiff_vibrations_per_cm": [3728, 3789], "bonded_neighbours_Å": {"O104": "H116 0.97, Si81 1.68, Ta111 2.39", "Ta111": "O98 1.89, O115 1.92, O104 2.39, Cl113 2.26, Cl114 2.37, Cl112 2.38", "Cl112": "Ta111 2.38", "H116": "O104 0.97"}, "bader_charges_e": {"O104": -1.46, "Ta111": 2.77, "Cl112": -0.6, "H116": 0.68}, "gap_eV": {"r²SCAN+rVV10": 4.03, "HSE06-D3(BJ)": 4.96}, "band_edges_from_the_vacuum_eV": {"r²SCAN+rVV10": {"highest_filled": -8.04, "lowest_empty": -4.02}, "HSE06-D3(BJ)": {"highest_filled": -8.69, "lowest_empty": -3.73}}, "dipole_e_Å": -0.23}, {"state": "the arriving gas", "is": "a molecule of H₂O", "lengths_Å": {"O118–H119": 0.96}, "stiff_vibrations_per_cm": [1629, 3778, 3882], "bonded_neighbours_Å": {"O118": "H119 0.96, H120 0.96", "H119": "O118 0.96"}, "bader_charges_e": {"O118": -1.25, "H119": 0.62}, "homo_lumo_gap_eV": {"r²SCAN+rVV10": 7.19, "HSE06-D3(BJ)": 7.95}}, {"state": "the adsorbed complex", "is": "a minimum off the path, the lowest that was found with the gas whole, which may lie at another site", "energy_eV": -1.08, "lengths_Å": {"O118–H119": 1.0, "O118–Ta111": 2.18, "H119–O105": 1.62}, "stiff_vibrations_per_cm": [1655, 3114, 3591, 3700, 3756], "bonded_neighbours_Å": {"O105": "H108 0.98, Si82 1.63", "Ta111": "O98 1.90, O115 1.99, O118 2.18, Cl114 2.30, Cl112 2.33, Cl113 2.35", "O118": "H120 0.97, H119 1.00, Ta111 2.18", "H119": "O118 1.00"}, "bader_charges_e": {"O105": -1.46, "Ta111": 2.8, "O118": -1.34, "H119": 0.71, "sum over the atoms from the gas": 0.06}, "gap_eV": {"r²SCAN+rVV10": 4.24, "HSE06-D3(BJ)": 5.17}, "dipole_e_Å": -0.36, "other_bonds_since_the_reactants": "O104–Ta111 parted"}, {"state": "the path's start", "is": "a minimum", "energy_eV": -0.95, "lengths_Å": {"Ta111–O118": 2.28, "H119–O104": 1.65, "H116–Cl112": 2.53, "O118–H119": 1.01, "O104–H116": 0.97, "Ta111–Cl112": 2.49}, "other_bonds_since_the_reactants": "O104–Ta111 parted"}, {"state": "the path's end", "is": "a minimum", "energy_eV": -0.41, "lengths_Å": {"Ta111–O118": 2.02, "H119–O104": 1.0, "H116–Cl112": 1.39, "O118–H119": 1.73, "O104–H116": 1.46, "Ta111–Cl112": 3.01}, "stiff_vibrations_per_cm": [1305, 1597, 3156, 3260, 3757], "bonded_neighbours_Å": {"O104": "H119 1.00, Si81 1.65", "Ta111": "O115 1.82, O98 1.89, O118 2.02, Cl113 2.33, Cl114 2.35, Cl112 3.01", "Cl112": "H116 1.39, Ta111 3.01", "H116": "Cl112 1.39", "O118": "H120 0.97, Ta111 2.02", "H119": "O104 1.00"}, "bader_charges_e": {"O104": -1.44, "Ta111": 2.82, "Cl112": -0.52, "H116": 0.49, "O118": -1.27, "H119": 0.68}, "gap_eV": {"r²SCAN+rVV10": 4.35, "HSE06-D3(BJ)": 5.28}, "dipole_e_Å": -0.25, "other_bonds_since_the_reactants": "O104–Ta111 parted"}, {"state": "the surface after the step", "is": "a minimum", "lengths_Å": {"Ta111–O118": 1.97, "H119–O104": 0.97, "O118–H119": 1.93}, "stiff_vibrations_per_cm": [3129, 3549, 3766], "bonded_neighbours_Å": {"O104": "H119 0.97, Si81 1.62", "Ta111": "O115 1.81, O98 1.89, O118 1.97, Cl113 2.32, Cl114 2.35", "O118": "H120 0.97, Ta111 1.97", "H119": "O104 0.97"}, "bader_charges_e": {"O104": -1.48, "Ta111": 2.81, "O118": -1.26, "H119": 0.67}, "gap_eV": {"r²SCAN+rVV10": 4.29, "HSE06-D3(BJ)": 5.25}, "band_edges_from_the_vacuum_eV": {"r²SCAN+rVV10": {"highest_filled": -7.9, "lowest_empty": -3.6}, "HSE06-D3(BJ)": {"highest_filled": -8.54, "lowest_empty": -3.29}}, "dipole_e_Å": -0.15, "other_bonds_since_the_reactants": "O104–Ta111 parted"}, {"state": "the leaving gas", "is": "a molecule of HCl", "lengths_Å": {"H116–Cl112": 1.28}, "stiff_vibrations_per_cm": [2971], "bonded_neighbours_Å": {"Cl112": "H116 1.28", "H116": "Cl112 1.28"}, "bader_charges_e": {"Cl112": -0.29, "H116": 0.29}, "homo_lumo_gap_eV": {"r²SCAN+rVV10": 7.8, "HSE06-D3(BJ)": 8.31}}]}, "structures": {"about": "Positions in Å of the reacting groups and the atoms that hold them, with the vacuum along +z. The slab is periodic in its plane, so two bonded atoms may be printed a cell apart. The minima and saddles are r²SCAN+rVV10's.", "the path's start": "Si81 5.12 12.25 12.78; O98 1.33 11.19 13.73; O104 4.80 11.73 14.31; Ta111 0.96 11.09 15.59; Cl112 2.88 9.51 15.66; Cl113 -0.52 9.35 15.58; Cl114 1.30 11.39 17.90; O115 -0.27 12.47 15.50; H116 4.72 10.77 14.48; O118 2.64 12.63 15.54; H119 3.45 12.31 15.05; H120 2.92 12.80 16.46", "the path's end": "Si81 5.11 12.29 12.80; O98 1.36 11.26 13.71; O104 4.71 11.82 14.33; Ta111 0.94 11.46 15.55; Cl112 3.37 9.68 15.60; Cl113 -0.09 9.37 15.60; Cl114 1.28 11.43 17.87; O115 -0.50 12.57 15.46; H116 4.15 10.61 14.91; O118 2.49 12.76 15.53; H119 3.97 12.36 14.72; H120 2.74 13.04 16.41"}, "run_times": ["search for the lowest product with the learned potential PET-MAD and D3(BJ), 3 runs (118 to 120 atoms): 374 to 612 s each on 16 vCPUs (AMD EPYC, Intel Xeon).", "first guesses at the step's saddles with the learned potential PET-MAD and D3(BJ), 3 runs (118 to 120 atoms): 310 to 635 s each on 16 vCPUs (AMD EPYC, Intel Xeon).", "relaxations with a learned potential, and not DFT, 4 runs (116 to 120 atoms): 32 to 79 s each on one shared H100.", "checks of the proposed structures with the learned potential PET-MAD and D3(BJ), 4 runs (118 to 120 atoms): 32 to 330 s each on 8 vCPUs (AMD EPYC, Intel Xeon).", "search for the step's paths with the learned potential PET-MAD and D3(BJ) (120 atoms): 9,498 s on 16 vCPUs (AMD EPYC).", "searches for saddles and their ends with a learned potential, and not DFT, 3 runs (120 atoms): 14 to 679 s each on one shared H100.", "single points of a molecule or a capped cluster in HSE06-D3(BJ), ωB97M-V, r²SCAN+rVV10, in a triple-zeta basis, in PySCF, 6 runs (2 to 17 atoms): 9 to 234 s each on 8 vCPUs (AMD EPYC, Intel Xeon)."]}